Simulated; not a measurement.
{"formula": "Ba2UAs3", "space_group": "C2/m", "property": "magnetic ground state among collinear orders", "method": {"name": "r²SCAN+rVV10", "program": "dft", "known_error": "On compounds of Ce, Yb and the actinides in our tests, it told rightly whether a magnet has a net moment or is an antiferromagnet in 29 of 41, and gave moments to 30 of 43 that have no magnetic order. Its competing phases and elements may have used any of our builds. Put on one zero, their energies agreed within 0.13 meV per atom in nine of ten, but about one magnetic run in fifty ended in another state."}, "notes": ["The moments are spins alone, and a site's is that within a sphere whose radius is about 0.4 of its atom's shortest bond.", "The values with spin–orbit coupling rest on a further run, with no atom moved and the spins started along c. All the others leave it out. A small change in an actinide's spin doesn't show that the coupling matters little.", "A partly filled 5f shell has several states in r²SCAN, and a calculation can end in one that is up to 0.1 eV per atom above the lowest, with another gap and another ranking of the magnetic orders.", "The moments on uranium are the spins alone, without the orbital moment, which opposes the spin and is usually as large or larger. The real moments on uranium, and their order, may be quite different, or they may vanish.", "The fillings of the 5f orbitals in these states weren't compared, so some of the difference between them may not be a coupling of the spins."], "caution": "Some of these results are doubtful; see the notes after them.", "structure": {"cell": {"a": 7.684, "b": 13.292, "c": 7.867, "beta": 109.12}, "sites": [["Ba", "2a", 0, 0, 0], ["Ba", "2d", 0, 0.5, 0.5], ["Ba", "4g", 0, 0.3409, 0], ["U", "4h", 0, 0.1677, 0.5], ["As", "4i", 0.1991, 0, 0.7055], ["As", "8j", 0.2441, 0.185, 0.2905]], "relaxed_in": "r²SCAN+rVV10", "starting_structure": "a calculated one from the Alexandria database"}, "values": {"magnetic_order": "antiferromagnetic", "kind_of_order_is_decided_in_this_method": true, "net_moment_μB_per_formula_unit": 0.0, "site_moments_μB": {"U": [1.73, -1.73]}, "with_spin_orbit": {"sizes_of_spin_moments_μB": {"U": 1.54}}, "without_it_on_the_same_k_points": {"sizes_of_spin_moments_μB": {"U": 1.73}}, "list_of_orders": [{"order": "the ground state's order (spins opposed in all of the U–U pairs at 4.42 Å, all at 4.46 Å and none at 7.85 Å)", "energy_meV_per_magnetic_atom": -56}, {"order": "spins opposed in all of the U–U pairs at 4.42 Å, all at 4.46 Å and all at 7.85 Å", "energy_meV_per_magnetic_atom": -56}, {"order": "spins opposed in all of the U–U pairs at 4.42 Å, none at 4.46 Å and none at 7.85 Å", "energy_meV_per_magnetic_atom": -43}, {"order": "spins opposed in all of the U–U pairs at 4.42 Å, none at 4.46 Å and all at 7.85 Å", "energy_meV_per_magnetic_atom": -42}, {"order": "parallel spins", "energy_meV_per_magnetic_atom": 0}]}, "ground_state": {"method": "r²SCAN+rVV10", "program": "dft", "energy_above_hull_meV_per_atom": 11}, "notes_on_the_results": {"notes": ["By their coarse meshes of k-points, the list's energies can be several meV off.", "Spins are opposed in all of the U–U pairs at 4.42 Å and in all at 4.46 Å.", "This is the lowest state found from 12 collinear starts. The list's distances and energies, per U, are from rougher runs with fewer k-points, on the structure relaxed from parallel spins. With the full k-points, and relaxed only where that promised a gain, this state lies 55 meV per U below parallel spins. Relaxing this order promised next to no gain, so its structure is the one to which the parallel start relaxed. The list leaves out further states, from −39 up.", "At its size, the gap in r²SCAN+rVV10 is typically 20 to 40% too narrow, by our tests, and can be under half the real one."]}}